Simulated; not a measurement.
{"formula": "Rb2AuI", "space_group": "R-3m", "property": "spin–orbit splittings at the band edges", "method": {"name": "r²SCAN with spin–orbit coupling", "program": "dft", "known_error": "In our tests on 11 semiconductors with no atom heavier than tellurium, r²SCAN's split-off energies were typically 5% under the measured ones (in Carrier and Wei, arXiv:cond-mat/0403409), while its gaps are usually too narrow, and its spin splittings have had only one test against measurement (Sakano et al., arXiv:1205.3005)."}, "notes": ["The bands, and so the gap, were made self-consistent with spin–orbit coupling, with no atom moved.", "The crystal has an inversion, which with time reversal keeps every level twofold, so no band's spins are split.", "Coordinates of k are in the reciprocal axes of the conventional cell.", "The remaining notes are on the crystal's structure and ground state.", "In our tests on compounds of Rh, Ir, Pd, Pt or Au with oxygen or a halogen, the gap in r²SCAN+rVV10 was typically 30 to 50% narrower than HSE06's, which may itself be too wide.", "With spin–orbit coupling a gap in r²SCAN+rVV10 is usually too narrow, so it needn't be nearer the real one than the gap without."], "structure": {"cell": {"a": 5.006, "c": 24.561}, "sites": [["Rb", "6c", 0, 0, 0.2551], ["Au", "3a", 0, 0, 0], ["I", "3b", 0, 0, 0.5]], "relaxed_in": "r²SCAN+rVV10", "starting_structure": "a calculated one from the Alexandria database"}, "values": {"r²SCAN_gap_without_the_coupling_eV": 3.34, "r²SCAN_gap_with_the_coupling_eV": 3.22, "valence_top_at": "zone-boundary point k = (0, 0, 1.5)", "conduction_bottom_at": "zone-boundary point k = (0.5, 0, 0.5)", "valence_spin_splitting_meV": 0, "valence_spin_splitting_coefficient_α_eV_Å": 0, "conduction_spin_splitting_meV": 0, "conduction_spin_splitting_coefficient_α_eV_Å": 0}, "ground_state": {"method": "r²SCAN+rVV10", "program": "dft", "energy_above_hull_meV_per_atom": 63, "magnetic_order": "none"}, "notes_on_the_results": {"notes": ["Without the coupling, neither edge is a threefold level that lies clear of the other bands, so no split-off energy is given."]}, "run_times": {"this_property": ["r²SCAN single point, 2 runs (4 atoms): 10 s (64 k-points) and 12 s (256 k-points) on 4 vCPUs (Intel Xeon).", "r²SCAN single point with band energies, 3 runs (4 atoms, 64 k-points): from 5 s (bands at 14 k-points) to 7 s (bands at 35 k-points) on 4 vCPUs (Intel Xeon), summing to 17 s.", "r²SCAN+SOC single point with band energies (4 atoms, 64 k-points, with a search for the band edges over many further k-points): 8 s on 16 vCPUs (Intel Xeon).", "Together these used 4.7 vCPU-minutes."]}}